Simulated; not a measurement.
{"formula": "Ni4Rh4Zn", "space_group": "I4/mmm", "property": "magnetic ground state among collinear orders", "method": {"name": "r²SCAN", "program": "dft", "known_error": "On metals of V to Ni other than oxides and halides in our tests, it told rightly whether a magnet has a net moment or is an antiferromagnet in 82 of 96, made strong magnets' net moments 14% too large on average, and gave moments to 13 of 22 that have no magnetic order. Its competing phases and elements may have used any of our builds. Put on one zero, their energies agreed within 0.13 meV per atom in nine of ten, but about one magnetic run in fifty ended in another state."}, "notes": ["The moments are spins alone, and a site's is that within a sphere whose radius is about 0.4 of its atom's shortest bond.", "Moments that are too large can reverse the polarisation's sign, as they do in iron.", "In our tests r²SCAN made most magnetic metals' net moments too large, a few by over half. A weak moment can be several times too large, and even a large one may not be real."], "caution": "Some of these results are doubtful; see the notes after them.", "values": {"magnetic_order": "ferromagnetic", "kind_of_order_is_decided_in_this_method": true, "net_moment_μB_per_formula_unit": 6.89, "magnetisation_T": 0.71, "site_moments_μB": {"Ni": 0.88, "Rh": 0.95}, "spin_polarisation_at_fermi_level_percent": -43, "list_of_orders": [{"order": "parallel spins", "energy_meV_per_magnetic_atom": 0}, {"order": "spins opposed in none of the Ni–Ni pairs at 2.50 Å, none at 2.54 Å and all at 3.78 Å (no moment on Rh)", "energy_meV_per_magnetic_atom": 55}, {"order": "spins opposed in all of the Ni–Ni pairs at 2.50 Å, half at 2.54 Å, half of the Ni–Rh pairs at 2.60 Å and none of the Ni–Ni pairs at 3.78 Å (0.7 μB on Ni and 0.3 to 0.8 μB on Rh)", "energy_meV_per_magnetic_atom": 57}]}, "structure": {"cell": {"a": 7.851, "c": 3.658}, "sites": [["Ni", "8i", 0.3407, 0, 0], ["Rh", "8h", 0.3309, 0.3309, 0], ["Zn", "2a", 0, 0, 0]], "relaxed_in": "r²SCAN", "starting_structure": "a calculated one from the Alexandria database"}, "ground_state": {"method": "r²SCAN", "program": "dft", "energy_above_hull_meV_per_atom": 55}, "notes_on_the_results": {"notes": ["By their coarse meshes of k-points, the list's energies can be several meV off.", "The polarisation is averaged over about 0.1 eV, and is negative since it favours the minority spin.", "This is the lowest state found from 12 collinear starts. The list's distances and energies, per Ni or Rh atom, are from rougher runs with fewer k-points, on the structure relaxed from parallel spins. With the two compared states relaxed and with the full k-points, the best other state (spins opposed in none of the Ni–Ni pairs at 2.50 Å, none at 2.54 Å, half of Ni–Rh at 2.60 Å and all of Ni–Ni at 3.78 Å) lies 47 meV per Ni or Rh atom higher. The list leaves out further states, from +69 up.", "The ground state leaves out spin–orbit coupling, which is strong on Rh, and can change or remove the moments, and with them the order and any gap."]}}